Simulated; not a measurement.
{"formula": "SrAg3Si", "space_group": "P4/nmm", "property": "relaxed structure and formation energy", "method": {"name": "r²SCAN", "program": "dft", "known_error": "On alloys and other crystals with few anions or none in our tests, it missed measured formation enthalpies by 0.05 eV per atom and volumes by 1.5% on average. Its competing phases and elements may have used any of our builds. Put on one zero, their energies agreed within 0.13 meV per atom in nine of ten, but about one magnetic run in fifty ended in another state."}, "notes": ["A learned potential took the relaxation's first steps, and DFT finished it. No distortion of lower symmetry was looked for, except any that an order of spins or orbitals brings, so the crystal may be unstable against one.", "The hull is built from a list of measured and predicted phases of these elements, in the same method. Most of those were relaxed by a learned potential and then loosely by DFT, which in a few left the potential's cell as it was.", "In our tests the cohesive energies of 22 transition metals missed by 0.4 eV per atom on average, and a compound carries its elements' errors in proportion.", "The states at the Fermi level are averaged over about 0.1 eV.", "A label such as Ag1 counts that element's sites, in the structure's order.", "The formation energy is relative to fcc Sr (ferromagnetic in r²SCAN, unlike the real metal; the moments lower that metal by about 8 meV per Sr atom), fcc Ag and diamond Si.", "Our list of phases has no other structure of this formula, so none was compared."], "values": {"formation_energy_eV_per_atom": -0.232, "energy_above_hull_meV_per_atom": 53, "cohesive_energy_eV_per_atom": 3.25, "band_gap_eV": 0.0, "states_at_fermi_level_per_eV_per_atom": 0.48, "unenhanced_sommerfeld_coefficient_mJ_per_K2_per_mol_of_atoms": 1.13, "density_g_per_cm3": 6.72, "volume_Å3_per_atom": 21.71, "magnetic_order": "none", "dimensions_of_bonding": 3, "is_polar": false, "nearest_neighbours_Å": {"Ag–Si": 2.51, "Sr–Ag": 3.28}, "neighbours": {"Sr": "12 Ag (4 at 3.28 and 8 at 3.56 Å) and 4 Si at 3.45 Å", "Ag1": "1 Si at 2.51 Å, 4 Ag at 2.82 Å and 4 Sr at 3.28 Å [1 more Si at 3.07 Å]", "Ag2": "2 Si at 2.56 Å (180° apart), 6 Ag (2 at 2.82 and 4 at 3.12 Å) and 4 Sr at 3.56 Å", "Si": "5 Ag (1 at 2.51 and 4 at 2.56 Å) and 4 Sr at 3.45 Å [1 more Ag at 3.07 Å]"}, "lowest_mixture_of_other_formulas": [{"formula": "SrAg5", "space_group": "P6/mmm", "share_of_atoms": 0.4, "formation_energy_eV_per_atom": -0.181, "structure_is_from": "the Materials Project"}, {"formula": "Sr2AgSi3", "space_group": "Fmmm", "share_of_atoms": 0.4, "formation_energy_eV_per_atom": -0.532, "structure_is_by_analogy": true}, {"formula": "Ag", "share_of_atoms": 0.2}], "energy_above_that_mixture_meV_per_atom": 53}, "structure": {"origin_choice": 2, "cell": {"a": 6.236, "c": 5.583}, "sites": [["Sr", "2a", 0.75, 0.25, 0], ["Ag", "2c", 0.25, 0.25, 0.1846], ["Ag", "4e", 0, 0, 0.5], ["Si", "2c", 0.25, 0.25, 0.7346]], "relaxed_in": "r²SCAN", "before_relaxation": {"source": "a guess, made by putting other elements into a structure that a learned potential had relaxed, and scaling its cell", "space_group": "P4/nmm", "origin_choice": 2, "cell": {"a": 6.346, "c": 5.498}, "sites": [["Sr", "2a", 0.75, 0.25, 0], ["Ag", "2c", 0.25, 0.25, 0.1566], ["Ag", "4e", 0, 0, 0.5], ["Si", "2c", 0.25, 0.25, 0.7162]]}}, "notes_on_the_results": {"notes": ["No lower state came from starting with parallel spins."]}, "run_times": {"relaxation_and_ground_state": ["The learned potential PET-MAD, first guess at the structure, which DFT may not use (10 atoms): 13 s on 4 vCPUs (AMD EPYC).", "r²SCAN single point, 5 runs (10 atoms): from 8 s (144 k-points, light settings) to 19 s (384 k-points) on 4 vCPUs (AMD EPYC), summing to 66 s.", "r²SCAN relaxation (10 atoms, 180 k-points, 5 steps): 8 s on 16 vCPUs (AMD EPYC).", "r²SCAN single point with band energies (10 atoms, 200 k-points, bands at 123 k-points): 10 s on 16 vCPUs (AMD EPYC).", "Together these used 10 vCPU-minutes."]}}